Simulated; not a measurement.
{"property": "hyperfine couplings of a paramagnetic defect, as ESR and ENDOR would see them", "host": "silicon", "formula": "Si", "defect": "Se on a site of Si next to a vacancy of Si", "symbol": "Se_Si–v_Si", "charge": -1, "spin_S": "1/2", "method": "Every coupling is calculated by DFT, and not measured, in the plane-wave PAW program VASP 6.6.1 (a patched build), with the tensors as in Szász, Hornos, Marsman and Gali (Phys. Rev. B 88, 075202). Each is under its method's name: the screened hybrid HSE06; DD-PBE0, an unscreened hybrid with a share of 1/ε∞ = 0.089 of exact exchange (with ε∞ from HSE06 in our DFT code); the meta-GGA r²SCAN; or the GGA PBEsol. With less exact exchange a trapped carrier tends to spread further. The cell has 216 sites, on r²SCAN's lattice from our DFT code, with the Γ point alone, a cutoff of 280 eV and the PAW files Se_GW and Si_GW. The starting structure and the spin came from an earlier search over sites, shapes and spins, in r²SCAN and HSE06 in our DFT code. HSE06 relaxed it at that spin, aiming at forces under 0.05 eV/Å. Each method was then made self-consistent at that one structure and spin, from HSE06's orbitals. To show the one k-point's error, which is probably smaller in the hybrids, PBEsol was also run on a 2×2×2 Monkhorst–Pack mesh. It leaves out the frozen core's polarisation at Se and Si. The calculation is scalar-relativistic, with no spin–orbit coupling, and so has no g shift and no orbital term. It has no vibrations either. Nuclear spins, moments and abundances are from EasySpin's table, after Stone (IAEA INDC(NDS)-0658 and 0650).", "lab_check": "For nuclei other than transition-metal guests' own, the method passed its check against 73 measured couplings of 45 centres: HSE06's median error in a coupling's size was 7%, with 65 within 30%. DD-PBE0's was 7%, r²SCAN's 10% and PBEsol's 19%. HSE06's median error in 16 measured quadrupole couplings' sizes was 8%, and 58 of 71 centres had the point group of their source's model. Signs weren't checked, and many of the measured values were read from abstracts or from others' tables. Another 8 measured centres have no finished calculation.", "known_error": "In tests in HSE06 on a few centres, the largest coupling of the atom with the most spin changed by up to 7% in a cell twice as large (5 centres, in SiC, AlN, Si₃N₄ and HfO₂), by up to 3% with a higher cutoff and finer grids (9 centres), and by under 1% when relaxed further (10). In the first two of those tests, weaker couplings changed by up to 11% and 6%. All of those were at the Γ point. For five more centres in smaller cells of InGaZnO₄, In₂O₃ and ZnO, three of them at a mean-value point, the higher cutoff and finer grids changed none by over 4%. In narrower gaps the spin reaches further, and the errors are larger: for Se⁺ in Si, in PBEsol, 512 sites on a mesh changed the nearest Si's coupling by about 20%, and a weaker one by over a factor of two. Each PAW file was tested on a few small radicals or free ions, against all-electron X2C in PySCF in the same functional, with the coupling's operator by our own code. Each isotope below has VASP's error in a for the worst test with s-like spin, and for the worst with pure p or d spin, whose a comes from polarisation alone, where there was such a test. Those errors are percentages of the all-electron HSE06 value, and a positive one lies on the side away from zero. With p or d spin, much of r²SCAN's and PBEsol's difference from HSE06 in a is this error in the core's treatment, so b and the atoms' spins compare the functionals more fairly. The field gradients weren't tested in that way. Quadrupole couplings of B, Zn, Ga, Ge and In may be somewhat off. Searching 61 defects again, with three times the random moves, found a lower state at 7 of their 183 stable charges (4%).", "definitions": "Couplings are for H = S·A·I, with the state's whole spin S, and include the sign of the isotope's magnetic moment. The isotropic part a is the contact term. The axial part b is half of the dipolar principal value of largest size, so an axial tensor has a + 2b along its axis and a − b across it. At g = 2, 28.0 MHz splits a line by 1 mT. Vzz is the electric field gradient's principal value of largest size, and η is |Vxx − Vyy|/|Vzz|. In the methods other than HSE06, b and Vzz are from the principal values whose axes lie nearest to HSE06's. An atom's spin is the net spin, in electrons, of all the space that is nearer to it than to any other atom, so a vacancy's is shared among its neighbours. The parts by angular momentum are those within its PAW sphere, which misses much of a diffuse orbital and can take in some of a neighbour's. Places are in Å from the defect's middle. They and the axes are in the Cartesian frame of the primitive cell below. A small v is a vacancy.", "notes": ["In PBEsol a level is partly filled, or a filled one lies above an empty one, so there the state isn't a gapped ground state at this spin.", "In PBEsol the largest coupling of the atom with the most spin differs between the one k-point and the mesh by 29% of the larger, so the other methods' values may be rough too."], "structure_in_HSE06": {"in_words": "One Se lies on a 4-fold site of Si, with 3 Si at 2.43 Å. A 4-fold site of Si is empty, 2.32 Å from the Se.", "atoms_as_element_x_y_z_spin": ["Se -0.67 0.67 -0.67 0.01", "Si 1.96 0.42 1.78 0.25", "Si 1.96 -1.79 -0.42 0.25", "Si -0.52 -1.87 1.87 0.02", "Si -2.11 -0.67 -2.09 0.00", "Si -2.11 2.09 0.67 0.00", "Si 0.68 2.10 -2.10 0.00"]}, "spin_on_all_atoms_by_element": {"HSE06": {"Se": 0.01, "Si": 0.99}, "DD-PBE0": {"Se": 0.01, "Si": 0.99}, "r²SCAN": {"Se": 0.01, "Si": 0.99}, "PBEsol": {"Se": 0.01, "Si": 0.99}, "PBEsol on the mesh": {"Se": 0.01, "Si": 0.99}}, "isotopes": {"⁷⁷Se": {"I": "1/2", "γ/2π_MHz/T": 8.157, "natural_abundance_percent": 7.63, "tests_on_radicals": {"with s-like spin": {"all_electron_a_in_HSE06_MHz": 1098, "VASP's_error_percent": {"HSE06": 2, "r²SCAN": -3, "PBEsol": 5}}, "with pure p spin": {"all_electron_a_in_HSE06_MHz": -26.3, "VASP's_error_percent": {"HSE06": 36, "r²SCAN": 220, "PBEsol": -86}}, "VASP's_error_in_b_in_HSE06_percent": 2}}, "²⁹Si": {"I": "1/2", "γ/2π_MHz/T": -8.465, "natural_abundance_percent": 4.6832, "tests_on_radicals": {"with s-like spin": {"all_electron_a_in_HSE06_MHz": -416, "VASP's_error_percent": {"HSE06": 1, "r²SCAN": -5, "PBEsol": 2}}, "with pure p spin": {"all_electron_a_in_HSE06_MHz": -145, "VASP's_error_percent": {"HSE06": 3, "r²SCAN": -15, "PBEsol": 8}}, "VASP's_error_in_b_in_HSE06_percent": -1}}}, "about_the_shells": "No symmetry was imposed on the runs. The approximate point group has those of the crystal's operations that keep the nearby atoms within 0.07 Å (0.2 Å in a flexible network, if its bonds match), and the main spins and their couplings within 15%, in HSE06 or on a mesh if one was run. Spins and tensors are averaged over it, since the supercell and its k-point often have less symmetry than the defect. Where they split like nuclei by more than that, the group found is too low. A shell is the nuclei of one element that lie about as far from the defect's middle and whose principal values match within about 5% of the largest, by symmetry or by chance. Its values are their mean, and its place, neighbours and axis are those of one of them. Only the defect's own atoms, those with the most spin and the most strongly coupled are given, and none that lies nearly as close to the defect's image in the next cell. The values are for one frozen structure, whose spin can be gathered on fewer atoms than ESR finds. A real centre that hops or tunnels between like distortions shows their average, and one on another of the host's sites may differ.", "approximate_point_group": "Cs", "shells": [{"nucleus": "⁷⁷Se", "count": 1, "role": "the defect's own", "caution": "Some of these results are doubtful; see the notes after them.", "place_Å": "-0.67 0.67 -0.67", "from_the_nearest_atom_with_the_most_spin_Å": 3.61, "neighbours": "3 Si at 2.43 Å", "spin_on_each_atom": {"HSE06": 0.01, "DD-PBE0": 0.009, "r²SCAN": 0.008, "PBEsol": 0.013, "PBEsol on the mesh": 0.01}, "spin_in_its_sphere_in_HSE06": {"p": -0.001, "d": 0.001}, "isotropic_a_MHz": {"HSE06": -13.0, "DD-PBE0": -16.5, "r²SCAN": -31.6, "PBEsol": 40.9, "PBEsol on the mesh": -11.4}, "axial_b_MHz": {"HSE06": -0.48, "DD-PBE0": -0.77, "r²SCAN": -1.61, "PBEsol": -2.82, "PBEsol on the mesh": 0.05}, "principal_values_in_HSE06_MHz": [-14.0, -12.6, -12.5], "axis_of_b_in_HSE06": "0.95 0.22 -0.22", "notes_on_the_results": {"caution": ["Between the one k-point and the mesh, PBEsol differs by over a third in this shell's largest hyperfine coupling, so every method is rough there."]}}, {"nucleus": "²⁹Si", "count": 2, "role": "the one with the most spin in HSE06", "place_Å": "1.96 -1.79 -0.42", "neighbours": "3 Si at 2.36 to 2.43 Å", "spin_on_each_atom": {"HSE06": 0.245, "DD-PBE0": 0.224, "r²SCAN": 0.241, "PBEsol": 0.132, "PBEsol on the mesh": 0.196}, "spin_in_its_sphere_in_HSE06": {"s": 0.054, "p": 0.068}, "isotropic_a_MHz": {"HSE06": -494, "DD-PBE0": -447, "r²SCAN": -486, "PBEsol": -267, "PBEsol on the mesh": -370}, "axial_b_MHz": {"HSE06": -20.9, "DD-PBE0": -18.7, "r²SCAN": -20.4, "PBEsol on the mesh": -15.8}, "principal_values_in_HSE06_MHz": [-536, -476, -471], "axis_of_b_in_HSE06": "0.65 -0.55 -0.53"}, {"nucleus": "²⁹Si", "count": 2, "caution": "Some of these results are doubtful; see the notes after them.", "place_Å": "0.73 -3.27 -1.90", "from_the_nearest_atom_with_the_most_spin_Å": 2.43, "neighbours": "4 Si at 2.37 to 2.43 Å", "spin_on_each_atom": {"HSE06": 0.065, "DD-PBE0": 0.062, "r²SCAN": 0.062, "PBEsol": 0.038, "PBEsol on the mesh": 0.056}, "spin_in_its_sphere_in_HSE06": {"s": 0.007, "p": 0.016, "d": 0.003}, "isotropic_a_MHz": {"HSE06": -58.4, "DD-PBE0": -50.7, "r²SCAN": -54.2, "PBEsol": -23.3, "PBEsol on the mesh": -54.8}, "axial_b_MHz": {"HSE06": -5.99, "DD-PBE0": -5.7, "r²SCAN": -5.81, "PBEsol": -3.52, "PBEsol on the mesh": -4.62}, "principal_values_in_HSE06_MHz": [-70.4, -53.7, -51.2], "axis_of_b_in_HSE06": "0.64 0.55 0.54", "notes_on_the_results": {"caution": ["Between the one k-point and the mesh, PBEsol differs by over a third in this shell's largest hyperfine coupling, so every method is rough there."]}}, {"nucleus": "²⁹Si", "count": 2, "caution": "Some of these results are doubtful; see the notes after them.", "place_Å": "2.01 -4.69 -3.35", "from_the_nearest_atom_with_the_most_spin_Å": 4.12, "neighbours": "4 Si at 2.36 to 2.40 Å", "spin_on_each_atom": {"HSE06": 0.035, "DD-PBE0": 0.033, "r²SCAN": 0.034, "PBEsol": 0.019, "PBEsol on the mesh": 0.034}, "spin_in_its_sphere_in_HSE06": {"s": 0.004, "p": 0.011, "d": 0.001}, "isotropic_a_MHz": {"HSE06": -31.5, "DD-PBE0": -26.0, "r²SCAN": -31.1, "PBEsol": -12.7, "PBEsol on the mesh": -30.4}, "axial_b_MHz": {"HSE06": -3.98, "DD-PBE0": -3.72, "r²SCAN": -3.87, "PBEsol": -2.05, "PBEsol on the mesh": -3.31}, "principal_values_in_HSE06_MHz": [-39.4, -28.0, -27.0], "axis_of_b_in_HSE06": "0.61 -0.56 -0.56", "notes_on_the_results": {"caution": ["Between the one k-point and the mesh, PBEsol differs by over a third in this shell's largest hyperfine coupling, so every method is rough there."]}}, {"nucleus": "²⁹Si", "count": 2, "caution": "Some of these results are doubtful; see the notes after them.", "place_Å": "4.73 -4.73 -0.67", "from_the_nearest_atom_with_the_most_spin_Å": 4.05, "neighbours": "4 Si at 2.36 Å", "spin_on_each_atom": {"HSE06": 0.017, "DD-PBE0": 0.018, "r²SCAN": 0.017, "PBEsol": 0.012, "PBEsol on the mesh": 0.018}, "spin_in_its_sphere_in_HSE06": {"s": 0.002, "p": 0.006}, "isotropic_a_MHz": {"HSE06": -15.9, "DD-PBE0": -15.0, "r²SCAN": -15.4, "PBEsol": -9.88, "PBEsol on the mesh": -15.2}, "axial_b_MHz": {"HSE06": -2.11, "DD-PBE0": -2.13, "r²SCAN": -2.12, "PBEsol": -1.39, "PBEsol on the mesh": -2.04}, "principal_values_in_HSE06_MHz": [-20.1, -13.9, -13.6], "axis_of_b_in_HSE06": "-0.51 0.54 0.67", "notes_on_the_results": {"caution": ["Between the one k-point and the mesh, PBEsol differs by over a third in this shell's largest hyperfine coupling, so every method is rough there."]}}, {"nucleus": "²⁹Si", "count": 2, "place_Å": "4.74 -2.01 -3.39", "from_the_nearest_atom_with_the_most_spin_Å": 4.08, "neighbours": "4 Si at 2.36 Å", "spin_on_each_atom": {"HSE06": 0.016, "DD-PBE0": 0.017, "r²SCAN": 0.017, "PBEsol": 0.014, "PBEsol on the mesh": 0.017}, "spin_in_its_sphere_in_HSE06": {"s": 0.002, "p": 0.006, "d": 0.001}, "isotropic_a_MHz": {"HSE06": -15.8, "DD-PBE0": -15.9, "r²SCAN": -18.5, "PBEsol": -13.2, "PBEsol on the mesh": -13.4}, "axial_b_MHz": {"HSE06": -2.03, "DD-PBE0": -2.01, "r²SCAN": -2.11, "PBEsol": -1.38, "PBEsol on the mesh": -1.98}, "principal_values_in_HSE06_MHz": [-19.9, -13.9, -13.6], "axis_of_b_in_HSE06": "-0.52 0.66 0.55"}, {"nucleus": "²⁹Si", "count": 2, "caution": "Some of these results are doubtful; see the notes after them.", "place_Å": "0.68 -6.08 -4.74", "from_the_nearest_atom_with_the_most_spin_Å": 6.22, "neighbours": "4 Si at 2.36 to 2.38 Å", "spin_on_each_atom": {"HSE06": 0.015, "DD-PBE0": 0.015, "r²SCAN": 0.016, "PBEsol": 0.01, "PBEsol on the mesh": 0.017}, "spin_in_its_sphere_in_HSE06": {"s": 0.002, "p": 0.006, "d": 0.001}, "isotropic_a_MHz": {"HSE06": -13.7, "DD-PBE0": -13.8, "r²SCAN": -16.1, "PBEsol": -9.51, "PBEsol on the mesh": -17.6}, "axial_b_MHz": {"HSE06": -1.88, "DD-PBE0": -1.85, "r²SCAN": -1.88, "PBEsol": -1.08, "PBEsol on the mesh": -1.47}, "principal_values_in_HSE06_MHz": [-17.5, -12.0, -11.7], "axis_of_b_in_HSE06": "0.46 0.63 0.63", "notes_on_the_results": {"caution": ["Between the one k-point and the mesh, PBEsol differs by over a third in this shell's largest hyperfine coupling, so every method is rough there."]}}], "agreement_between_methods": {"about": "Each is against HSE06. The overlap is 1 − Σ|s − s′|/Σ(|s| + |s′|) over all atoms, and is 1 where their spins are the same. The counts and the mean are over the shells above that have a principal value of 5 MHz or more in HSE06, and the mean is of the changes' sizes, in the principal value whose axis lies nearest to that of HSE06's largest.", "DD-PBE0": {"overlap_of_the_atoms'_spins": 0.95, "shells_with_the_same_sign_of_a": "7 of 7", "same_strongest_shell": true, "mean_change_in_the_largest_principal_value_percent": 10}, "r²SCAN": {"overlap_of_the_atoms'_spins": 0.95, "shells_with_the_same_sign_of_a": "7 of 7", "same_strongest_shell": true, "mean_change_in_the_largest_principal_value_percent": 27}, "PBEsol": {"overlap_of_the_atoms'_spins": 0.66, "shells_with_the_same_sign_of_a": "6 of 7", "same_strongest_shell": true, "mean_change_in_the_largest_principal_value_percent": 86}}, "host_crystal": {"space_group": "Fd-3m", "primitive_cell_Å": ["0.0000 2.7221 -2.7221", "-2.7221 -2.7221 0.0000", "0.0000 2.7221 2.7221"], "supercell_matrix": [[-3, -6, -3], [-3, 0, 3], [-3, 0, -3]], "nearest_image_Å": 16.3}, "run_times": ["a rough start in PBEsol or PBEsol+U, an HSE06 relaxation, and the couplings in HSE06 and then in the three other methods, and in PBEsol on a mesh, in VASP (215 atoms): 4,536 s on 32 vCPUs (Intel Xeon)."]}